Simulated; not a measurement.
{"formula": "LaNiN3", "space_group": "C2/m", "property": "Bader charges", "method": {"name": "r²SCAN, with Bader's analysis of the density", "program": "our DFT code", "known_error": "In our tests on over 100 crystals, our DFT code's and VASP's mean charges of an element differed by 0.01 e in the median, and by about 0.3 e at most, in perchlorates, where our DFT code's match a calculation with all the electrons."}, "notes": ["Sites are numbered by element in the order of the structure's list, and are given only where an element's atoms differ by 0.05 e or more.", "A Bader charge is not an oxidation state: in a salt it's usually smaller, and in an alloy it also counts how the atoms share the space.", "Our own script averages the atoms' charges, and gives any maximum of the density on a bond between two like atoms of a non-metal or metalloid to those atoms."], "caution": "The crystal's structure or ground state is in some doubt; see the notes after the results.", "values": {"mean_charges_e": {"La": 1.84, "Ni": 0.48, "N": -0.78}, "charges_of_unlike_sites_e": {"N1": -0.35, "N2": -1.56, "N3": -0.42}, "mean_basin_volumes_Å3": {"La": 21.8, "Ni": 15.4, "N": 14.2}}, "structure": {"cell": {"a": 10.706, "b": 3.96, "c": 7.822, "beta": 105.59}, "sites": [["La", "4i", 0.1584, 0, 0.3139], ["Ni", "4i", 0.4392, 0, 0.3266], ["N", "4i", 0.3515, 0, 0.952], ["N", "4i", 0.3702, 0, 0.5256], ["N", "4i", 0.3879, 0, 0.105]], "relaxed_in": "r²SCAN", "starting_structure": "a calculated one, made by putting other elements into a structure from the Materials Project or the Crystallography Open Database and relaxing it with the learned potential PET-OMat"}, "ground_state": {"method": "r²SCAN", "program": "our DFT code", "energy_above_hull_meV_per_atom": 48, "magnetic_order": "none"}, "notes_on_the_results": {"notes": ["The remaining notes are on the crystal's structure and ground state.", "In r²SCAN, a gap as narrow as this crystal's is often half the real one, or less."]}, "run_times": {"this_property": ["Our DFT code, r²SCAN single point with Bader charges (10 atoms, 240 k-points): 25 s on 4 vCPUs (AMD EPYC)."]}}